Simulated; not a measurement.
{"formula": "CuSn", "space_group": "Pnma", "property": "Mössbauer parameters", "of": {"nucleus": "119Sn"}, "method": {"name": "r²SCAN", "program": "dft", "known_error": "In our tests its isomer shifts missed 27 measured ones by 0.12 mm/s on average, and its splittings were typically a quarter off, and too large for tin(II)."}, "notes": ["The parameters are for atoms at rest. Velocities are for the γ ray of 23.87 keV. The splitting has the sign of eQVzz, for the excited level's tabulated quadrupole moment Q of −132 mb (Stone, IAEA, INDC(NDS)-0833, 2021).", "The isomer shift is against CaSnO₃ or SnO₂, from the density at the nucleus by a straight line that is fitted to the measured shifts of 27 sites. How well it ranks similar crystals hasn't been tested.", "Spin–orbit coupling is left out, which can move the gradients at and beside Sn. In our tests it moved some heavy elements' by next to nothing, and Bi's in Bi₂Se₃ by over half.", "The remaining notes are on the crystal's structure and ground state.", "r²SCAN puts grey tin, the reference for Sn, about 0.1 eV per atom too far below white tin, the metal (against the real difference in Mehl et al., arXiv:2010.07168). So a metal's formation energy can be about 0.1 eV too high for each Sn atom, as our fit to measured intermetallics also finds, with a wide scatter. That changes its energy above the hull only where elemental Sn is a competing phase."], "caution": "The crystal's structure or ground state is in some doubt; see the notes after the results.", "structure": {"cell": {"a": 6.883, "b": 4.306, "c": 5.025}, "sites": [["Cu", "4c", 0.0004, 0.25, 0.1236], ["Sn", "4c", 0.1523, 0.25, 0.6183]], "relaxed_in": "r²SCAN", "starting_structure": "a calculated one from the Alexandria database"}, "values": {"sites": {"Sn": {"isomer_shift_mm_per_s": 2.3, "quadrupole_splitting_mm_per_s": 0.73, "Vzz_1e21_V_per_m2": -8.82, "asymmetry": 0.12, "Vzz_axis": "towards a neighbouring Cu"}}}, "ground_state": {"method": "r²SCAN", "program": "dft", "energy_above_hull_meV_per_atom": 113, "magnetic_order": "none"}, "notes_on_the_results": {"notes": ["By Löwdin's projections, Sn's valence shell holds 1.63 s and 2.78 p electrons, of which the p orbital along the axis of Vzz holds 1.02 electrons, and the two across it 0.88 each on average. These counts move charge from anions to cations, so they compare only between sites with like neighbours, and to about 0.03 electron. In our tests an imbalance of under 0.2 electron followed the gradient poorly. In a few test crystals an s electron was worth about +3.6 mm/s of shift, and a p electron −0.4.", "The remaining notes are on the crystal's structure and ground state.", "Another structure of this formula, one from the Materials Project in space group P6_3/mmc, lies 101 meV per atom below the crystal."]}, "run_times": {"this_property": ["r²SCAN single point with electric field gradients, 2 runs (8 atoms): 17 s (1,232 k-points) and 37 s (2,496 k-points) on 16 vCPUs (Intel Xeon).", "r²SCAN single point (8 atoms, 560 k-points): 34 s on 4 vCPUs (Intel Xeon).", "Together these used 17 vCPU-minutes."]}}